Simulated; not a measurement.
{"formula": "MgCd4S5", "space_group": "R3m", "property": "point defect", "of": {"defect": "Al on Mg's site"}, "method": {"name": "r²SCAN+rVV10 supercell at one k-point, searched from several starting structures in PBEsol, corrected for its size, and set against HSE06's band edges", "program": "VASP 6.6.1, with our DFT code for the band edges and the permittivity, and pydefect 0.10.1 for the correction", "known_error": "Twenty donors' levels were 0.15 eV from measured ones on average, but the seven deeper than 0.1 eV were 0.4 off and the worst 1.4; formation energies were 0.5 eV off for Schottky and Frenkel pairs, nearly all in halides, and a like calculation of neutral oxygen vacancies was 0.8 eV off."}, "notes": ["Charges from +1 to −1 were calculated, in a supercell of 70 atoms whose images lie 10.9 Å apart. There, at one mean-value k-point, away from Γ, VASP relaxed nine defect structures with PBEsol, and then, with r²SCAN+rVV10, the best at each charge that the defect held. A relaxation stops, often at its first step in the second functional, once it is predicted to gain under 4 meV more in the first or 8 meV in the second, and that gain is counted. One that runs out of steps may have up to 50 meV left. The size correction (after Kumagai and Oba) uses a static permittivity of 8.2 to 8.3 by axis.", "Only the nearest neighbours are listed, so longer bonds may be left out.", "The remaining notes are on the crystal's structure and ground state.", "The gap in r²SCAN+rVV10 is typically 20 to 30% too narrow, by our tests."], "caution": "Some of these results are doubtful; see the notes after them.", "structure": {"cell": {"a": 4.108, "c": 50.325}, "sites": [["Mg", "3a", 0, 0, 0], ["Cd", "3a", 0, 0, 0.2], ["Cd", "3a", 0, 0, 0.398], ["Cd", "3a", 0, 0, 0.6008], ["Cd", "3a", 0, 0, 0.7991], ["S", "3a", 0, 0, 0.1497], ["S", "3a", 0, 0, 0.3476], ["S", "3a", 0, 0, 0.5506], ["S", "3a", 0, 0, 0.7488], ["S", "3a", 0, 0, 0.9515]], "relaxed_in": "r²SCAN+rVV10", "starting_structure": "a calculated one from the Alexandria database"}, "values": {"host_band_gap_eV": 2.39, "stable_charges": [1, 0], "transition_levels": [{"charges": "+1/0", "above_valence_band_eV": 2.35, "below_conduction_band_eV": 0.04, "kind": "shallow donor"}], "formation_energy_with_fermi_level_at_valence_band_top_eV": {"+1": -1.72, "0": 0.63}, "formation_energy_with_fermi_level_in_mid_gap_eV": -0.53, "growth_for_these_energies": {"favours_the_defect": "most", "chemical_potentials_from_elements_at_0_K_eV": {"Al": -0.89, "Mg": -1.83}, "in_equilibrium_with": ["the phases into which the crystal would decompose, in its place", "elemental Cd", "solid CdS from the Materials Project", "solid CdAl₂S₄ from the Materials Project"]}}, "ground_state": {"method": "r²SCAN+rVV10", "program": "our DFT code", "energy_above_hull_meV_per_atom": 16, "magnetic_order": "none"}, "notes_on_the_results": {"notes": ["Aligned by the mean electrostatic potential, HSE06's valence-band top lies 0.38 eV below r²SCAN+rVV10's, and its conduction-band bottom 0.24 eV above r²SCAN+rVV10's, whose gap is 1.77 eV with the supercell's settings. Unless it is said below, a deep level stays put while those edges move, so its depth changes by that edge's shift.", "The level (+1/0) is shallow: no deeper state of its electron was found by a search that began in PBEsol, and a hydrogen-like model with a calculated band mass of 0.19 free-electron masses binds it by roughly 0.038 eV.", "At a charge of +1, it has 4 S at 2.26 to 2.31 Å, where Mg had 4 S at 2.44 to 2.48 Å.", "These energies put the crystal 16 meV per atom above its competing phases of other formulas, which is within the functional's error, so it is taken as level with them, which narrows the chemical potentials' range or fixes them.", "At a charge of −1 the extra electrons spread widely from each of the search's usual starting structures that settled in PBEsol, whose conduction band lies too low. So four distorted starting structures were relaxed again at a k-point where that band lies 0.56 eV higher. The lowest structure that kept those electrons localised was relaxed in r²SCAN+rVV10 at the usual k-point, and kept them there too.", "With the Fermi level at the valence-band top, the formation energy is 4.64 eV at a charge of −1. By these runs that charge is never stable, and in a larger cell the defect may not keep it.", "With the Fermi level less than 1.72 eV above the valence-band top its energy is below zero, so it would form until it had pushed the Fermi level back."]}, "run_times": {"this_property": ["Our DFT code, r²SCAN single point, 2 runs (10 atoms): 7 s (49 k-points) and 14 s (196 k-points) on 4 vCPUs (AMD EPYC).", "Our DFT code, r²SCAN single point with band energies, 3 runs (10 atoms): from 8 s (49 k-points, bands at 3 k-points) to 14 s (49 k-points, bands at 28 k-points) on 4 vCPUs (AMD EPYC), summing to 35 s.", "Our DFT code, HSE06 single point (10 atoms, 49 k-points): 30 s on 16 vCPUs (AMD EPYC).", "Our DFT code, r²SCAN DFPT Γ-point phonons, permittivity and Born charges with their ground state (10 atoms, 100 k-points, further k-points of its own for the field's response): 67 s on 16 vCPUs (AMD EPYC).", "pydefect, finite-size charge corrections, 9 runs: 2 to 3 s each on 4 vCPUs, summing to 19 s.", "Its runs, timed or not, include those on the perfect crystal, and any on an element, but not those behind its hull of competing phases."]}}